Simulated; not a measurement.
{"formula": "Na15SnGe8P", "space_group": "Cmcm", "property": "relaxed structure and formation energy", "method": {"name": "r²SCAN", "program": "dft", "known_error": "On alloys and other crystals with few anions or none in our tests, it missed measured formation enthalpies by 0.05 eV per atom and volumes by 1.5% on average. Its competing phases and elements may have used any of our builds. Put on one zero, their energies agreed within 0.13 meV per atom in nine of ten, but about one magnetic run in fifty ended in another state."}, "notes": ["A learned potential took the relaxation's first steps, and DFT finished it. No distortion of lower symmetry was looked for, except any that an order of spins or orbitals brings, so the crystal may be unstable against one.", "The values with spin–orbit coupling rest on a further run, with no atom moved. All the others leave it out.", "The hull is built from a list of measured and predicted phases of these elements, in the same method. Most of those were relaxed by a learned potential and then loosely by DFT, which in a few left the potential's cell as it was.", "A label such as Na1 counts that element's sites, in the structure's order.", "Our list of phases has no other structure of this formula, so none was compared."], "caution": "Some of these results are doubtful; see the notes after them.", "structure": {"cell": {"a": 17.419, "b": 12.832, "c": 11.144}, "sites": [["Na", "4c", 0, 0.431, 0.25], ["Na", "8f", 0, 0.2507, 0.5035], ["Na", "8g", 0.0831, 0.8529, 0.25], ["Na", "8g", 0.0933, 0.1035, 0.25], ["Na", "16h", 0.1314, 0.4126, 0.6169], ["Na", "16h", 0.1886, 0.1322, 0.5029], ["Sn", "4a", 0, 0, 0], ["Ge", "8g", 0.2461, 0.7429, 0.25], ["Ge", "8g", 0.2494, 0.9452, 0.25], ["Ge", "16h", 0.1471, 0.3369, 0.1369], ["P", "4c", 0, 0.655, 0.25]], "relaxed_in": "r²SCAN", "before_relaxation": {"source": "a calculated one from the Materials Project", "space_group": "Cmcm", "cell": {"a": 17.387, "b": 12.812, "c": 11.129}, "sites": [["Na", "4c", 0, 0.4317, 0.25], ["Na", "8f", 0, 0.2498, 0.5034], ["Na", "8g", 0.0831, 0.854, 0.25], ["Na", "8g", 0.0939, 0.104, 0.25], ["Na", "16h", 0.1309, 0.4123, 0.6167], ["Na", "16h", 0.1896, 0.1322, 0.5025], ["Sn", "4a", 0, 0, 0], ["Ge", "8g", 0.2458, 0.7431, 0.25], ["Ge", "8g", 0.2496, 0.9455, 0.25], ["Ge", "16h", 0.1467, 0.3367, 0.1368], ["P", "4c", 0, 0.6557, 0.25]]}}, "values": {"formation_energy_eV_per_atom": -0.26, "energy_above_hull_meV_per_atom": 0, "cohesive_energy_eV_per_atom": 2.41, "band_gap_eV": 0.22, "gap_is_direct": true, "least_direct_gap_eV": 0.22, "density_g_per_cm3": 2.87, "volume_Å3_per_atom": 24.91, "magnetic_order": "none", "formation_energy_with_spin_orbit_eV_per_atom": -0.261, "band_gap_with_spin_orbit_eV": 0.21, "least_direct_gap_with_spin_orbit_eV": 0.21, "dimensions_of_bonding": 3, "is_polar": false, "nearest_neighbours_Å": {"Ge–Ge": 2.52, "Na–P": 2.86, "Na–Na": 2.9, "Na–Ge": 3.0, "Na–Sn": 3.22}, "neighbours": {"Na1": "1 P at 2.88 Å and 4 Ge at 3.10 Å", "Na2": "1 P at 3.00 Å, 2 Ge at 3.20 Å, 1 Sn at 3.22 Å and 9 Na at 3.34 to 3.77 Å", "Na3": "6 Na at 2.90 to 3.38 Å, 1 P at 2.92 Å, 2 Ge at 3.13 and 3.17 Å and 2 Sn at 3.66 Å", "Na4": "6 Na (4 at 3.22 to 3.29 and 2 at 3.77 Å), 4 Ge (1 at 3.32, 2 at 3.38 and 1 at 3.39 Å) and 2 Sn at 3.49 Å", "Na5": "1 P at 2.86 Å, 5 Na (1 at 2.97 and 4 at 3.34 to 3.45 Å) and 4 Ge at 3.00 to 3.23 Å", "Na6": "5 Ge at 3.11 to 3.35 Å, 6 Na at 3.29 to 3.70 Å and 1 Sn at 3.70 Å [1 more Ge at 3.85 Å]", "Sn": "14 Na at 3.22 to 3.70 Å", "Ge1": "3 Ge (2 at 2.55 and 1 at 2.60 Å) and 8 Na at 3.17 to 3.35 Å", "Ge2": "3 Ge at 2.60 Å and 6 Na at 3.11 to 3.39 Å [2 more Na at 3.85 Å]", "Ge3": "3 Ge (1 at 2.52, 1 at 2.55 and 1 at 2.60 Å) and 7 Na at 3.00 to 3.38 Å", "P": "9 Na at 2.86 to 3.00 Å"}, "lowest_mixture_of_other_formulas": [{"formula": "NaGe", "space_group": "P2_1/c", "share_of_atoms": 0.616, "formation_energy_eV_per_atom": -0.212, "structure_is_from": "the Materials Project"}, {"formula": "Na15Sn4", "space_group": "I-43d", "share_of_atoms": 0.19, "formation_energy_eV_per_atom": -0.212, "structure_is_from": "the Materials Project"}, {"formula": "Na3P", "space_group": "P6_3/mmc", "share_of_atoms": 0.16, "formation_energy_eV_per_atom": -0.469, "structure_is_from": "the Materials Project"}, {"formula": "Na11Ge6", "space_group": "Cmcm", "share_of_atoms": 0.034, "formation_energy_eV_per_atom": -0.151, "structure_is_by_analogy": true}], "energy_above_that_mixture_meV_per_atom": -9}, "notes_on_the_results": {"notes": ["With a gap as narrow as this crystal's, r²SCAN can put the wrong valley lowest, as it does in Ge.", "The formation energy is relative to bcc Na, grey Sn, diamond Ge and black P (measured enthalpies usually start from red P or else from white P, which lies higher).", "The relaxed crystal is itself among the listed phases, one from the Materials Project, and the Materials Project or the COD lists a sample in its space group.", "No moments survive from a start with parallel spins.", "The band gap is direct, at the zone-boundary point k = (1, 0, 0). Here k is in the reciprocal axes of the conventional cell.", "Spin–orbit coupling changes the gap by at most a third, and on average narrows the direct gaps by under a third of the least one, so the bands are taken not to be inverted by it. Its band edges weren't searched for again with spin–orbit coupling, so its gap with that may be too wide.", "In r²SCAN, a gap as narrow as this crystal's is often half the real one, or less."]}, "run_times": {"relaxation_and_ground_state": ["The learned potential PET-MAD, first guess at the structure, which DFT may not use (50 atoms): 14 s on 4 vCPUs (AMD EPYC).", "r²SCAN single point, 5 runs (50 atoms): from 16 s (16 k-points, light settings) to 43 s (36 k-points) on 16 vCPUs (Intel Xeon), summing to 2.2 min.", "r²SCAN relaxation (50 atoms, 16 k-points, 5 steps): 63 s on 16 vCPUs (Intel Xeon).", "r²SCAN single point with band energies, 2 runs (50 atoms, 3×3×3 k-mesh): 30 s (bands at 13 k-points) and 92 s (bands at 47 k-points) on 16 vCPUs (Intel Xeon).", "r²SCAN+SOC single point with band energies (50 atoms, 16 k-points, bands at 10 k-points): 1.8 min on 16 vCPUs (Intel Xeon).", "Together these used 1.9 vCPU-hours."]}}